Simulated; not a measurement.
{"formula": "Hf4CuSnC2", "space_group": "P-6m2", "property": "relaxed structure and formation energy", "method": {"name": "r²SCAN", "program": "dft", "known_error": "On alloys and other crystals with few anions or none in our tests, it missed measured formation enthalpies by 0.05 eV per atom and volumes by 1.5% on average. Its competing phases and elements may have used any of our builds. Put on one zero, their energies agreed within 0.13 meV per atom in nine of ten, but about one magnetic run in fifty ended in another state."}, "notes": ["A learned potential took the relaxation's first steps, and DFT finished it. No distortion of lower symmetry was looked for, except any that an order of spins or orbitals brings, so the crystal may be unstable against one.", "The values with spin–orbit coupling rest on a further run, with no atom moved. All the others leave it out.", "The hull is built from a list of measured and predicted phases of these elements, in the same method. Most of those were relaxed by a learned potential and then loosely by DFT, which in a few left the potential's cell as it was.", "In our tests the cohesive energies of 22 transition metals missed by 0.4 eV per atom on average, and a compound carries its elements' errors in proportion.", "The states at the Fermi level are averaged over about 0.1 eV.", "A label such as Hf1 counts that element's sites, in the structure's order.", "Our list of phases has no other structure of this formula, so none was compared.", "r²SCAN puts grey tin, the reference for Sn, about 0.1 eV per atom too far below white tin, the metal (against the real difference in Mehl et al., arXiv:2010.07168). So a metal's formation energy can be about 0.1 eV too high for each Sn atom, as our fit to measured intermetallics also finds, with a wide scatter. That changes its energy above the hull only where elemental Sn is a competing phase."], "structure": {"cell": {"a": 3.295, "c": 13.909}, "sites": [["Hf", "2g", 0, 0, 0.3276], ["Hf", "2h", "1/3", "2/3", 0.1465], ["Cu", "1a", 0, 0, 0], ["Sn", "1d", "1/3", "2/3", 0.5], ["C", "2i", "2/3", "1/3", 0.2401]], "relaxed_in": "r²SCAN", "before_relaxation": {"source": "a calculated one from the Open Quantum Materials Database", "space_group": "P-6m2", "cell": {"a": 3.299, "c": 14.039}, "sites": [["Hf", "2g", 0, 0, 0.3274], ["Hf", "2h", "1/3", "2/3", 0.1481], ["Cu", "1a", 0, 0, 0], ["Sn", "1d", "1/3", "2/3", 0.5], ["C", "2i", "2/3", "1/3", 0.24]]}}, "values": {"formation_energy_eV_per_atom": -0.657, "energy_above_hull_meV_per_atom": 100, "cohesive_energy_eV_per_atom": 6.64, "band_gap_eV": 0.0, "states_at_fermi_level_per_eV_per_atom": 0.69, "unenhanced_sommerfeld_coefficient_mJ_per_K2_per_mol_of_atoms": 1.63, "density_g_per_cm3": 11.68, "volume_Å3_per_atom": 16.35, "magnetic_order": "none", "formation_energy_with_spin_orbit_eV_per_atom": -0.661, "band_gap_with_spin_orbit_eV": 0.0, "states_at_fermi_level_with_spin_orbit_per_eV_per_atom": 0.62, "dimensions_of_bonding": 3, "is_polar": false, "nearest_neighbours_Å": {"Hf–C": 2.26, "Hf–Cu": 2.79, "Hf–Sn": 3.06}, "neighbours": {"Hf1": "3 C at 2.26 Å, 3 Sn at 3.06 Å and 9 Hf (3 at 3.16 and 6 at 3.30 Å)", "Hf2": "3 C at 2.31 Å, 3 Cu at 2.79 Å and 9 Hf (3 at 3.16 and 6 at 3.30 Å)", "Cu": "6 Hf at 2.79 Å and 6 Cu at 3.30 Å", "Sn": "6 Hf at 3.06 Å and 6 Sn at 3.30 Å [anticuboctahedron]", "C": "6 Hf (3 at 2.26 and 3 at 2.31 Å) [CHf₆ octahedron, angles 88 to 94°]"}, "lowest_mixture_of_other_formulas": [{"formula": "Hf3SnC2", "space_group": "P6_3/mmc", "share_of_atoms": 0.562, "formation_energy_eV_per_atom": -0.948, "structure_is_by_analogy": true}, {"formula": "Hf7Cu10", "space_group": "Cmce", "share_of_atoms": 0.212, "formation_energy_eV_per_atom": -0.19, "structure_is_from": "the Materials Project"}, {"formula": "Hf3SnC", "space_group": "Cmcm", "share_of_atoms": 0.156, "formation_energy_eV_per_atom": -0.719, "structure_is_from": "OQMD"}, {"formula": "Hf6C5", "space_group": "C2/m", "share_of_atoms": 0.069, "formation_energy_eV_per_atom": -1.04, "structure_is_from": "Alexandria"}], "energy_above_that_mixture_meV_per_atom": 100}, "notes_on_the_results": {"notes": ["Through its 3 C, each Hf shares edges with 3 Hf, and corners with 9 Hf (Hf–C–Hf 91 to 178°). That count leaves out Cu and Sn.", "The formation energy is relative to hcp Hf, fcc Cu, grey Sn and graphite.", "No lower state came from starting with parallel spins."]}, "run_times": {"relaxation_and_ground_state": ["The learned potential PET-MAD, first guess at the structure, which DFT may not use (8 atoms): 11 s on 4 vCPUs (AMD EPYC).", "r²SCAN single point, 5 runs (8 atoms): from 17 s (363 k-points, light settings) to 46 s (363 k-points, spin-polarised, light settings) on 4 vCPUs (Intel Xeon), summing to 2.5 min.", "r²SCAN relaxation (8 atoms, 363 k-points, 6 steps): 47 s on 4 vCPUs (Intel Xeon).", "r²SCAN relaxation (8 atoms, 900 k-points, 5 steps): 15 s on 16 vCPUs (Intel Xeon).", "r²SCAN single point with band energies (8 atoms, 432 k-points, bands at 150 k-points): 59 s on 4 vCPUs (Intel Xeon).", "r²SCAN single point with density of states (8 atoms, 243 k-points, 1,944-point k-mesh for the density of states): 44 s on 4 vCPUs (Intel Xeon).", "r²SCAN+SOC single point with density of states (8 atoms, 243 k-points, 1,944-point k-mesh for the density of states): 39 s on 16 vCPUs (Intel Xeon).", "Together these used 35 vCPU-minutes."]}}